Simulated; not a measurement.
{"fragment": "Ta(CH3)2", "formula": "TaC2H6", "covered_by": "Ta*, 25 in the cell, or 17.9 a nm²", "face": "Al₃Ta(110)", "about": "Part of a network of reactions for the thermal atomic layer deposition of Al3Ta on itself. The slab was cut from the crystal at rev-vdW-DF2's lattice (a = 3.846, c = 8.550 Å), and is 8.1 Å thick, with its lowest 57% of atoms held and Al outermost. In rev-vdW-DF2 it had the lowest surface energy of 23 endings of 9 low-index faces that aren't polar, each in its smallest cell, at chemical potentials midway between those of the film's equilibria with its two neighbouring solids. In rev-vdW-DF2's tests of this slab with Cl, CO and an adatom, a finer k-mesh than the energies' moved an energy of adsorption by up to 0.01 eV (0.7%), a wider cell (where the site was the same) by 0.01 eV (0.6%), and more held layers by 0.04 eV (2.3%), where the percentages are of those energies' mean size.", "method": "Plane-wave PAW DFT in our DFT code. rev-vdW-DF2 made the structures and vibrations, from starts that learned potentials proposed, and r²SCAN+rVV10, optB88-vdW and RPBE are single points on those structures. optB88-vdW is close kin to rev-vdW-DF2, so their agreement shows little. RPBE has no dispersion, so it binds large fragments too weakly, to the slab and to each other. A star marks what is adsorbed. Energies are electronic, with no zero-point energy unless they say so. PET-MAD ran with D3 dispersion. The slab is Al66Ta18, with its lowest 48 atoms held, in a cell of 1.40 nm² by 27.5 Å, with a dipole correction. Its k-mesh is 2×2 shifted for structures and 3×3 for energies, which are extrapolated from a Gaussian smearing of 0.2 eV. Each energy had a search for lower electronic states. rev-vdW-DF2's also tested for a magnet, and the other methods have spin only where it found one. In a bond or a structure the slab's atoms are marked (s) and the layer's (l), and z is from the slab's highest atom under the layer alone. Atoms count as bonded within 1.22 times the sum of their covalent radii plus 0.1 Å, and hollows of different stacking aren't told apart. Wavenumbers are with the slab held still, so by the reduced mass the stretch of a bond to one of its atoms is too low, by up to about half where that atom is much the lighter. The layer is held still too, so the stretch of a heavy atom's bond to one of its light atoms can be several times too low. The layer serves as the surface. Its atoms stay near their places in the lowest arrangement found in which all touch the slab, and none of the slab's moves by over about 1.8 Å. Each energy is taken against that layer alone. Whatever the equation names is added to the whole layer. Whether such a layer would form, or last at a process's temperature, isn't tested here.", "the_layer_alone_in_rev-vdW-DF2": {"copies_by_their_bonds": {"Ta to 1 Al": 11, "Ta to 4 Al and 1 Ta": 6, "Ta to 5 Al": 6, "Ta to 2 Al": 2}, "contacts_of_bonding_length_between_copies": {"Ta–Ta": 77}, "it_rebuilds_the_face": "It moves atoms of the slab by up to about 1.1 Å."}, "known_errors": ["Against 9 binding energies of H, O and small molecules on Ru, Rh and Ir, derived from measurements, the mean absolute error was 0.33 eV (29% of the mean size) in rev-vdW-DF2, 0.49 (43%) in r²SCAN+rVV10, 0.33 (29%) in optB88-vdW and 0.29 (25%) in RPBE. In rev-vdW-DF2, all of them were too strong. RPBE's error is mostly that of NH₃ and two alkanes, which it binds too weakly or not at all. In rev-vdW-DF2, 7 differences between them of over 0.2 eV (0.61 on average) were 25% off, and 100% had the right sign. So rev-vdW-DF2 missed our pass mark (0.2 eV and 25%, with differences under 50% off and 85% right in sign). Trends between faces are barely tested. No measured case had a halogen, a precursor or a large ligand, or was on Mo or a compound.", "In all 26 whole reactions that were checked against tabulated enthalpies (of metal halides, carbonyls and RuO₄), all four methods put the way from the gaseous precursor to the film too far uphill, by a mean 1.6 to 1.9 eV a molecule (47% to 57% of the mean size). Their spread doesn't show this error, and how it's shared among the steps is unknown.", "That check is of clean faces. Among spectators only two values were checked, water's binding among O on Ru and CO's barrier to burning among O on Rh (with 0.44 of a layer, against the measured 0.5), and the mean absolute error was 0.18 eV (20% of the mean size) in rev-vdW-DF2, 0.33 (37%) in r²SCAN+rVV10, 0.18 (21%) in optB88-vdW and 0.27 (30%) in RPBE. These are too few for a pass.", "A lower arrangement may exist. A fragment that is no step's reactant has seldom had such a start.", "Of 161 random states and tops on covered faces, a search twice as long from another seed found one lower by over 0.1 eV for 29 (18%), by 1.12 eV at most, and only a higher one for 25. It found one for 1 of the 2 that had none.", "In 14 random cases with no spin in the narrower cells, VASP's r²SCAN+rVV10 gave the saddles' heights over their two ends within 0.008 eV of this program's on average (1.0% of their mean size), and 0.04 eV at worst."], "search": "The learned potential PET-MAD relaxed 112 starts, and then 64 changes to the lowest. Another learned potential relaxed the lowest again, with more starts. DFT relaxed 3 of the proposed structures.", "reaction": "Ta(solid) + 2 CH4(g) → Ta(CH3)2* + H2(g)", "its_energy_eV": {"covered": {"r²SCAN+rVV10": -1.15, "optB88-vdW": -0.71, "RPBE": 0.05, "signs": "differ, but only by RPBE's"}, "clean": {"rev-vdW-DF2": 1.86, "r²SCAN+rVV10": 1.92, "optB88-vdW": 1.76, "RPBE": 2.28}}, "rise_from_the_clean_face_eV": {"rev-vdW-DF2": -2.59, "r²SCAN+rVV10": -3.07, "optB88-vdW": -2.47, "RPBE": -2.23, "range": "0.84 eV, 32% of their mean size (0.60 eV without RPBE)", "signs": "agree"}, "in_rev-vdW-DF2": {"bonded": "Ta to 7 Ta; C to 1 Ta (×2)", "bonded_on_the_clean_face": "Ta to 4 Al and 1 Ta", "bonds_to_the_slab_Å": {"Ta1–Ta(l)": [2.66, 2.71, 2.72, 2.8, 3.04, 3.15, 3.52], "C2–Ta(l)": [2.44], "C6–Ta(l)": [2.31]}, "own_bonds_Å": {"Ta1–C2": 2.35, "C2–H3": 1.11, "C2–H4": 1.12, "C2–H5": 1.1, "Ta1–C6": 2.39, "C6–H7": 1.12, "C6–H8": 1.1, "C6–H9": 1.12}, "bader_charge_e": -0.49, "bader_charges_e": {"Ta1": 0.64, "C2": -0.56, "H3": -0.0, "H4": -0.04, "H5": 0.02, "C6": -0.53, "H7": -0.01, "H8": 0.01, "H9": -0.01}, "work_function_eV": {"the_layer_alone": 4.11, "with_it": 3.93}, "wavenumbers_cm-1": "85 98 112 119 133 147 169 205 262 315 385 392 471 546 585 1150 1175 1319 1322 1367 1375 2709 2797 2841 2862 2957 2969", "structure_Å": "Ta1 0.00 0.00 3.19; C2 -1.33 1.56 4.33; H3 -1.91 0.74 4.79; H4 -2.11 2.34 4.14; H5 -0.70 2.03 5.11; C6 1.54 -0.06 5.03; H7 0.62 -0.54 5.45; H8 1.71 0.87 5.59; H9 2.33 -0.79 5.32; Ta(l) -1.06 2.11 1.97; Ta(l) -1.03 -2.26 1.90; Ta(l) 2.71 -0.07 3.04; Ta(l) 1.68 2.18 1.90; Ta(l) 1.69 -2.35 1.95; Ta(l) 0.53 -0.09 0.53; Ta(l) -2.18 -0.08 0.43"}, "doubts": ["Some of these results are doubtful; see the notes after them."], "notes_on_the_results": {"doubts": ["Ta(CH3)2* moves distant atoms of the slab or the layer by up to 0.93 Å, so its energy may include a change of the face itself.", "In rev-vdW-DF2 1 of 3 starts of Ta(CH3)2* didn't stay as they were. The lowest of those became Ta(CH3)* + CH3*, 0.26 eV below the given state, which may be short-lived."]}, "run_times": ["a search for a fragment's layers with the learned potential PET-MAD (114 atoms): 4,065 s on 16 vCPUs (AMD EPYC).", "anneals by molecular dynamics, and relaxations with a learned potential, and not DFT (109 atoms): 120 s on one shared H100.", "relaxations with a learned potential, and not DFT, 2 runs (109 to 118 atoms): 1 to 33 s each on one shared H100.", "rev-vdW-DF2 relaxation of a slab in our DFT code, 5 runs (109 to 118 atoms): 126 to 726 s each on 16 vCPUs (AMD EPYC).", "rev-vdW-DF2 single point on a slab in our DFT code, with a search for lower electronic states, 4 runs (109 to 118 atoms): 120 to 2,569 s each on 16 vCPUs (AMD EPYC, Intel Xeon).", "a search for a fragment's poses with the learned potential PET-MAD (118 atoms): 1,065 s on 16 vCPUs (Intel Xeon).", "r²SCAN+rVV10 single point on a slab in our DFT code, with a search for lower electronic states, 2 runs (109 to 118 atoms): 375 to 425 s each on 16 vCPUs (AMD EPYC, Intel Xeon).", "optB88-vdW single point on a slab in our DFT code, with a search for lower electronic states, 2 runs (109 to 118 atoms): 117 to 207 s each on 16 vCPUs (AMD EPYC, Intel Xeon).", "RPBE single point on a slab in our DFT code, with a search for lower electronic states, 2 runs (109 to 118 atoms): 157 to 188 s each on 16 vCPUs (Intel Xeon).", "rev-vdW-DF2 force constants of an adsorbate by finite differences in our DFT code, 2 runs (118 atoms): 791 to 962 s each on 16 vCPUs (AMD EPYC)."]}